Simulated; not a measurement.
{"formula": "CmCO", "space_group": "C2/m", "property": "refractive index and optical absorption", "method": {"name": "r²SCAN by independent particles, moved to HSE06's gap, without excitons, local fields, phonons or spin–orbit coupling", "program": "dft", "known_error": "We have no test on magnets, and in our tests on 54 other crystals with direct gaps over 1.2 eV, it missed the refractive index measured below the gap by 3% on average."}, "notes": ["Spin–orbit coupling, which is left out, narrows the band gap by an estimated 0.31 eV, and may move the onsets by as much.", "The onsets share the error of HSE06's gap. We have no test on such magnets, and in our tests on four magnetic dioxides of actinides HSE06 missed the measured gap by 0.3 eV on average.", "The remaining notes are on the crystal's structure and ground state.", "Nearly all the compounds of Cm from which the hull is built are copies of like elements' compounds, so a missing competing phase is likelier than usual.", "The gap in r²SCAN is typically 20 to 30% too narrow, by our tests.", "With spin–orbit coupling a gap in r²SCAN is usually too narrow, so it needn't be nearer the real one than the gap without.", "r²SCAN can choose the wrong magnetic order, or give one to a crystal that really has none."], "structure": {"cell": {"a": 6.885, "b": 3.825, "c": 7.065, "beta": 96.57}, "sites": [["Cm", "4i", 0.1873, 0, 0.2114], ["C", "4i", 0.4493, 0, 0.568], ["O", "4i", 0.1482, 0, 0.8777]], "relaxed_in": "r²SCAN", "starting_structure": "a guess, made by putting other elements into another crystal's structure, with its cell estimated from like compounds, by learned potentials and a fit to DFT's volumes"}, "values": {"refractive_index_at_long_wavelengths": 2.21, "electronic_permittivity": 4.9, "refractive_index_at_589_nm": 2.28, "refractive_index_at_589_nm_by_polarisation": {"along b": 2.21, "at 40° from a": 2.24, "at 33° from c": 2.4}, "birefringence_at_long_wavelengths": 0.169, "birefringence_at_589_nm": 0.189, "abbe_number": 24, "onset_of_direct_absorption_at_1_per_μm_eV": 3.94, "onset_above_band_gap_eV": 0.27, "onset_of_direct_absorption_at_10_per_μm_eV": 4.39, "direct_absorption_at_589_nm_per_μm": 0, "efficiency_of_an_ideal_solar_cell_0.5_μm_thick_by_direct_absorption_percent": 0.1}, "ground_state": {"method": "r²SCAN", "program": "dft", "energy_above_hull_meV_per_atom": 45, "magnetic_order": "antiferromagnetic"}, "notes_on_the_results": {"notes": ["Every transition is moved up by 1.26 eV, which makes the least direct gap 3.85 eV, as in HSE06. The band gap in HSE06 is 3.67 eV, and without phonons nothing is absorbed between the two.", "The transition across r²SCAN's least direct gap is weak: its Kane energy 2|p|²/m is 0.03 eV, as a mean over polarisations. The first transition at that point whose mean Kane energy is 1 eV or more lies 2.50 eV higher.", "Some polarisation reaches 1 per μm at 3.87 eV, and at 4.09 eV all of them do, a spread of 0.21 eV. The first polarisation lies at 20° from a and the last at 21° from c, 83° apart.", "Up to 11 eV, the mean ε₂, smoothed by 0.1 eV, has a peak of 5.5 at 7.4 eV.", "In a magnet one shift for all transitions is crude, and those within an ion's own shell, which colour many such crystals, are missing. Local fields, which are strong in a molecule or a molecular ion, would lower the index most along its bonds, and can halve the birefringence, though they hardly changed a carbonate's. If p, d or f levels of Cm form a band edge, spin–orbit coupling mixes them, which can brighten a weak or forbidden transition, though not one that parity forbids, and can shrink the spread between polarisations. r²SCAN misplaces the f levels of Cm, so the transitions from or to them are unreliable."]}, "run_times": {"this_property": ["HSE06 single point with band energies (12 atoms, 48 k-points, bands at 8 k-points, spin-polarised): 4.8 min on 16 vCPUs (Intel Xeon).", "r²SCAN single point with independent-particle optics, 2 runs (12 atoms, 210 k-points, spin-polarised): 34 s (1 k-point for the optics, 69 empty bands) and 8.2 min (87 empty bands, k·p interpolation between the k-points) on 16 vCPUs (Intel Xeon).", "Together these used 3.6 vCPU-hours."]}}